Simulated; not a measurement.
{"film": "amorphous Ga–Zn oxide (Ga:Zn = 2:1)", "defect": "an oxygen vacancy", "method": "Plane-wave PAW DFT in VASP 6.6.1, with the potentials In_d, Ga_d_GW, Zn, O and H, at 450 eV, in a periodic amorphous cell of about 72 metal atoms, made self-consistent at the one k-point (¼, ¼, ¼). Each run begins with a rough one in PBEsol, which in a charged cell gives a BRMIX warning, as it starts from neutral atoms. Every run is a single point at a structure that r²SCAN relaxed in our DFT code, in a cell that a learned potential had quenched. A defect's structure is a minimum from a search about one site. It needn't be the lowest there, nor its charge the stable one. The cell has one defect for about 100 O, and a uniform background cancels any charge. Its O are matched to the perfect film's by the least movement, which also names any vacant site, and a distance from the defect is from the nearest of that site and its H. r²SCAN and LAK are meta-GGAs, and HSE06 is a screened hybrid. A shift is a core electron's binding energy, as XPS sees it, less its element's mean in the perfect cell. An initial-state shift has no hole, and is that of the depth of r²SCAN's 1s level, for the metals too. A shift with the hole comes from the cost in total energy of taking an electron from one atom's O 1s, In 3d, Ga 2p or Zn 2p shell and out of the cell, while the valence electrons relax, without spin, and the atoms and the other core electrons are held. That cost less the 1s level's depth is set against its mean over eight O, or two atoms of that metal, drawn at random from the perfect cell, and the difference is added to the initial-state shift. A defect's cell is aligned with the perfect one on the levels of the half of the atoms that lie furthest from the defect. The atoms described are any hydroxyl's O, the nearest metal to any H on metal and, where electrons are trapped, the nearby metal or pair of metals whose spheres gain most s electrons in r²SCAN. Beside an H, those must also match the metals that hold the electrons in our DFT code. If that leaves no O or no metal, the most changed one is added, which is that within 4 Å whose 1s level the defect moves most, up or down. In, Ga and Zn count as bonded to O within 2.65, 2.35 and 2.5 Å, and to H within 2.45, 2.2 and 2.25, and H to O within 1.3.", "film's_making": "The film is modelled by 8 cubic, periodic and stoichiometric cells of 168 atoms, with no surface and no hydrogen of their own. A learned potential cooled each from a melt, at 10 K/ps from 1,900 to 700 K, at no pressure. r²SCAN relaxed the cells to zero pressure, though a cube keeps a shear stress of about 1 GPa, and aged them: it put a vacancy (neutral, and +2) or a proton at each O, or a hydride beside each metal atom, relaxed, undid that and relaxed again, and kept any form that was over 0.04 eV lower with no O–O or metal–metal bond. A wider search can still find lower ones. A sputtered or ALD film isn't made so, and its structure may differ.", "known_errors": "An initial-state shift can have the wrong sign beside a defect: in our first 450 or so defects, r²SCAN's hole added 0.4 to 1.0 eV at a hydroxyl, and took 0.3 to 1.0 eV from a metal with trapped electrons, 0.2 ± 0.1 from a hydride's metal and 0.1 ± 0.2 from an O beside a vacancy. Beside a charged defect that was alone, with no free carriers, the shifts would be roughly 0.2 eV higher for each positive charge and lower for each negative one, which can be 100% of them, and that isn't added. The few drawn atoms leave the zero of the shifts with a hole unsure by about 0.04 eV, or 8% of a shift of 0.5 eV. In five defects' cells, a cutoff of 600 eV or four k-points moved r²SCAN's shifts by at most 0.01 eV, or 2% of their mean size. Between gases, such shifts were within about 5% of those of PySCF with all electrons, though each metal had only two or three gases. No larger cell was tried, and no second code has repeated a film.", "lab_check": "Against hydroxyls' measured O 1s shifts in eight crystalline hydroxides and oxyhydroxides, r²SCAN's were 14% (0.16 eV) off on average, mostly too small, which passes our bar of 25%. LAK's and HSE06's were 12% off. In amorphous InGaZnO₄, ZnGa₂O₄ and ZnAl₂O₄, seven separations of O 1s from a metal's line, less the same in that metal's own oxide, were 92% (0.23 eV) off in r²SCAN, which misses that bar, though the sources themselves scatter by 0.1 to 0.3 eV. The shifts of metal–metal bonds in GaSe and InSe had the right sign and were 33% too small, but are too few for a test. No shift at a vacancy or a hydride was checked.", "series": "XPS shifts: oxygen vacancies in amorphous Ga–Zn oxide (Ga:Zn = 2:1)", "cell": {"name": "cell 2, site 149", "atoms_with_no_defect": "Ga48 Zn24 O96", "side_Å": 12.77, "film's_density_g/cm³": 5.08}, "charge": "0", "metals_about_the_vacant_site_in_the_perfect_film": "Ga3", "atoms_within_4_Å_of_the_defect_or_described_below,_by_their_numbers_in_this_cell,_xyz_in_Å": "the vacant site: 0.00 0.00 0.00; Ga 7: -0.67 1.34 0.48; Ga 15: -1.06 -1.19 0.69; Ga 45: 1.82 -0.99 1.26; O 90: 0.01 2.27 -1.07; O 95: 1.84 -1.81 -0.43; O 102: 0.30 -1.53 2.12; Ga 25: 1.66 -0.95 -2.00; O 142: 2.35 0.73 1.34; O 108: -2.71 -0.99 -0.33; O 115: -0.02 -0.97 -2.74; O 144: -0.85 -2.88 -0.12; O 140: -0.06 2.37 1.93; O 85: -2.56 1.63 0.46; Zn 62: -2.11 -0.84 -2.12; O 73: 2.47 0.66 -2.20; Ga 40: 1.69 2.31 -1.81; O 113: -2.31 -1.01 2.27; Ga 33: -3.41 0.07 1.04; Zn 49: 0.84 -3.48 -0.55; Zn 64: -0.76 -0.47 3.64; Ga 10: 1.10 1.97 3.28", "about_this_form": ["The film doesn't go back once this defect is undone, so its changes include a lasting rearrangement."], "atoms": [{"line": "O 1s of atom 85", "is": "the most changed O within 4 Å", "neighbours_(and_how_many_O_each_metal_has)": "Ga at 1.87 Å (5 O), Ga at 1.92 Å (3 O), Zn at 1.93 Å (4 O)", "from_the_defect_Å": 3.07, "in_the_perfect_film": "Ga at 1.84 Å (4 O), Ga at 1.88 Å (5 O), Zn at 1.97 Å (4 O)", "moved_from_there_Å": 0.06, "initial-state_shift_in_r²SCAN_eV": -0.95, "of_which_the_change_from_the_perfect_film_eV": -0.48, "shift_with_the_hole_eV": {"r²SCAN": -1.14, "LAK": -1.17, "HSE06": -1.2}}, {"line": "Ga 2p of atom 7", "is": "a metal with a share of the trapped electrons", "neighbours": "O at 1.88, 1.92 and 1.93 Å; nearest metal Ga at 2.57 Å", "from_the_defect_Å": 1.58, "in_the_perfect_film": "O at 1.81, 1.84, 1.86 and 1.89 Å; nearest metal Ga at 3.21 Å", "moved_from_there_Å": 0.38, "s_electrons_gained_in_r²SCAN": 0.1, "initial-state_shift_in_r²SCAN_eV": -0.64, "of_which_the_change_from_the_perfect_film_eV": -0.33, "shift_with_the_hole_eV": {"r²SCAN": -1.2, "LAK": -1.22, "HSE06": -1.27}}, {"line": "Ga 2p of atom 15", "is": "a metal with a share of the trapped electrons", "neighbours": "O at 1.89, 1.95, 2.00 and 2.02 Å; nearest metal Ga at 2.57 Å", "from_the_defect_Å": 1.74, "in_the_perfect_film": "O at 1.85, 1.90, 1.94, 1.96 and 1.99 Å; nearest metal Ga at 2.75 Å", "moved_from_there_Å": 0.28, "s_electrons_gained_in_r²SCAN": 0.07, "initial-state_shift_in_r²SCAN_eV": -0.61, "of_which_the_change_from_the_perfect_film_eV": -0.19, "shift_with_the_hole_eV": {"r²SCAN": -1.16, "LAK": -1.17, "HSE06": -1.25}}], "other_atoms_within_4_Å": {"columns": "the atom (and its neighbours), its distance from the defect in Å, its initial-state shift in r²SCAN, and the change in that from the perfect film, in eV", "rows": ["Ga 45 (4 O) 2.42 -0.39 -0.04", "O 90 (Ga2Zn) 2.51 0.07 -0.17", "O 95 (Ga2Zn) 2.62 0.22 0.26", "O 102 (Ga2Zn2) 2.63 -0.50 -0.08", "Ga 25 (4 O) 2.77 0.13 0.13", "O 142 (Ga2) 2.81 -0.40 -0.14", "O 108 (Ga2Zn) 2.91 -1.27 -0.32", "O 115 (Ga2Zn) 2.91 0.22 -0.09", "O 144 (Ga2Zn) 3.01 -0.56 -0.16", "O 140 (Ga2Zn) 3.06 -0.79 -0.24", "Zn 62 (4 O) 3.11 -0.16 0.04", "O 73 (Ga2Zn) 3.38 0.29 0.09", "Ga 40 (4 O) 3.39 -0.07 -0.06", "O 113 (Ga2Zn2) 3.39 -0.20 -0.29", "Ga 33 (5 O) 3.57 -0.45 -0.28", "Zn 49 (4 O) 3.63 0.49 0.02", "Zn 64 (5 O) 3.75 -0.20 -0.02", "Ga 10 (4 O) 3.98 -0.63 -0.11"]}, "initial-state_shifts_in_r²SCAN_of_the_cell's_95_O": {"mean_change_from_the_perfect_film_of_the_11_within_4_Å_eV": -0.15, "greatest_eV": {"here": 1.02, "at_the_same_sites_in_the_perfect_film": 0.93}, "number_over_+0.8_eV": {"here": 7, "at_the_same_sites_in_the_perfect_film": 3}}, "mean_seconds_for_one_hole_on_16_vCPUs,_with_the_last_two_starting_from_r²SCAN's_orbitals": {"the start in PBEsol": 225, "r²SCAN": 248, "LAK": 274, "HSE06": 2239}, "run_times": ["r²SCAN ground state, with core levels and field gradients, in VASP, 2 runs (167 to 168 atoms): 451 to 625 s each on 16 vCPUs (AMD EPYC, Intel Xeon).", "single points with a core hole in r²SCAN, then LAK, then HSE06, in VASP, 3 runs (167 atoms): 2,514 to 3,539 s each on 16 vCPUs (AMD EPYC, Intel Xeon).", "LAK ground state, with core levels and field gradients, in VASP (167 atoms): 652 s on 16 vCPUs (AMD EPYC).", "HSE06 ground state, with core levels and field gradients, in VASP (167 atoms): 2,747 s on 16 vCPUs (AMD EPYC)."]}